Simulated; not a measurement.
{"defect": "a vacancy of O", "passivant": "2 N in place of 2 O beside it", "place": "6.5 Å into the amorphous In₂O₃ from interface 1, amorphous In₂O₃ under amorphous HfO₂", "stack": "amorphous HfO₂ on amorphous In₂O₃", "series": ["the passivants of one O vacancy (at O86, a vacancy of O) in a stack of amorphous HfO₂ on amorphous In₂O₃, by the passivant", "2 N in place of 2 O beside it at the O vacancy of amorphous In₂O₃ in a stack of amorphous HfO₂ on amorphous In₂O₃, by its depth at interface 1, amorphous In₂O₃ under amorphous HfO₂"], "model": "The clean cell has 250 atoms and is 11.0 × 11.0 Å in the plane. It repeats 14 Å of amorphous In₂O₃ and 12 Å of amorphous HfO₂, with no vacuum. The periodic stack has 14 Å of amorphous In₂O₃ and 12 Å of amorphous HfO₂, with two abrupt interfaces and no hydrogen. Both glasses were melted and quenched together, with walls to keep their cations from mixing, on the learned potential NEP89, and then annealed on the learned potential PET-MAD, while a restraint kept the layers from polarising along the normal. This one was chosen from 8 that r²SCAN relaxed, by their energies, gaps, built-in fields and odd coordinations. r²SCAN aged it by keeping whichever of 420 local disturbances lowered it without ordering the glass further, and relaxed its atoms and its period at a fixed area. It is one model of many possible local structures.", "method": "Plane-wave PAW DFT in our DFT code, with waves that fade out about a cutoff of 510 eV and end at 561, the one k-point (¼, ¼, ¼) and 0.01 eV of Gaussian smearing. The meta-GGA r²SCAN and the screened hybrid HSE06 each relaxed all the atoms, at a fixed lattice. The learned potential PET-MAD, which knows no charge, relaxed 50 starts of the bare defect and 68 with the passivant, and proposed their forms. Rough neutral single points, and then the relaxed states' orbitals, suggested which charges could be stable with the Fermi level between about -0.3 and 2.3 eV on HSE06's scale below. No charge past ±4 was tried, nor past ±2 in a cell that differs from the clean one only by an O atom or an added H. This case is an exception, as its search went on to +6. r²SCAN relaxed the likeliest forms, and any that were built by rule, with the charge +2, +1 or 0 when bare and +6, +5, +4, +3, +2, +1, 0, −1 or −2 with the passivant. In each charge that the bare defect or the passivated one held, it also relaxed any new form among the lowest two that another learned potential found from those forms and 32 or more distortions. For the bare and the passivated defect that search had two rounds, whose starts and forms are counted together, repeats included. The second had more and other distortions, and handed up to twice as many forms to r²SCAN. In the end, in the model of the images, one Gaussian and its dipole were replaced, unless that gave a lower energy, by three Gaussian charges of either sign, at the defect's centre and 4 Å above and below it, which add up to its own and are fitted to the far atoms' potential. The forms were then ranked again. HSE06 relaxed the lowest of them, and further starts. Each charge's lowest state was then solved again with a free spin and a search for lower electronic states. A charge counts only if it stays at the defect, and its periodic images are removed by this study's own solution of Komsa and Pasquarello's model for layered dielectrics. The single points are only of the charges that HSE06 holds. So small a cell can't show a shallow level. A layer's band edges are calculated apart, in the same functional on a k-mesh, and lined up by the potential at its inner atoms. They are the bulk material's, and lack a thin layer's confinement, though a monolayer's are those of the lone sheet. A crystal's have r²SCAN's shift from spin–orbit coupling, which nothing else has, and a glass's lie in the tails of its bands. No energy has vibrations or temperature.", "known_errors": "Against 10 measured activation energies of H₂'s reaction with dangling bonds and of the H's loss, with zero-point terms, HSE06 was 0.35 eV off on average (16% of their size). That missed our marks, but beat predicting no change between like cases. The others' mean misses were: HISS 0.36 eV (17%), r²SCAN 0.39 eV (18%). At the Si and Ge of a channel, its barriers counted from H₂ in the gas were on average 0.33 eV too low (21%), and its energies to free an H atom 0.48 eV too high (18%). Some of the measured barriers count from H₂ dissolved in the oxide, which could move that first error by 0.1 eV (6%) either way. Those are all in Si, SiGe, SiC or SiO₂, and no other material's, passivant's or step's energy was checked. r²SCAN's anharmonic X–H stretches were on average 2.6% from 12 measured ones, some of them on free surfaces. That failed our check, as it did no better between like cases than predicting no change. Against 10 measured levels of dangling bonds at Si and SiC under SiO₂, HSE06 was 0.58 eV off on average (28% of the gap). That failed our check, as it did no better between like cases than predicting no change. On Si its +1/0 levels were on average 0.31 eV too low (28%), and its 0/−1 levels 0.13 eV too high (12%). On SiC those of a C adatom over a second-layer C, which may not be the measured centre, were 2.01 eV too high (62%). Against 46 measured levels of main-group defects in bulk crystals, placed in the middle of such stacks' channels, HSE06 gave a value for 43, and was 0.13 eV off on average (7% of the gap). That missed our marks, but beat predicting no change between like cases. Against 24 measured levels of transition metals placed likewise, HSE06 was 0.18 eV off on average (13% of the gap). That passed our check. Against 9 measured levels in insulators, which are less surely assigned, HSE06 gave a value for 7, and was 0.54 eV off on average (8% of the insulator's calculated gap), mostly too low. That missed our marks, but beat predicting no change between like cases. Against 36 measured valence offsets at insulators, HSE06 was 0.73 eV off on average (36% of their size), mostly too low. That missed our marks, but beat predicting no change between like cases. HSE06's isotropic hyperfine couplings were a median of 22% from 9 measured ones. That missed our marks, but beat predicting no change between like cases. A 4×4 k-mesh moved r²SCAN's formation energies of seven defects by up to 0.03 eV (about 1%) in a stack on Si that is 12 Å wide, and a Si vacancy's by 0.18 eV (about 5%) in one of 11 Å. The search for forms had one round unless the method says two, and it can miss a lower one, above all in a glass. After one round, a harder search put some charge over 0.1 eV lower in r²SCAN in 18 of 70 random defects, by 0.55 eV on average (19% of those formation energies) and up to 1.3. After two, a third round did so in 8 of 50 others, by 0.47 eV on average (23% of those formation energies) and up to 1.0. A state with fewer than two unpaired electrons had our DFT code's light search for lower electronic states, and its standard one lowered none of 180 such states. In 139 defects, VASP's r²SCAN levels on the same structures differed by 0.02 eV on average (0.8% of the first layer's HSE06 gap). In 73 cases drawn at random, a wider search from another seed found a passivated form over 0.1 eV lower in r²SCAN for 21, by up to 3.44 eV (74% of its binding energy). In 69 cases, VASP's r²SCAN binding energy on the same structures differed by 0.03 eV on average (0.5%).", "notes": ["At a level outside the gap of amorphous In₂O₃, one of the two charges would in time give its carrier to those bands. It stays at the defect here, since this thin cell's gap is wider or its own atoms hold it.", "Bare: No vacancy was annealed. An ionic glass can close up around an ionised one, so charge +2 may reach lower forms, which would raise its levels. In two bulk cells of amorphous IGZO, anneals gained 0.5 to 0.9 eV, though much of that may have been the glass's own ageing.", "Bare: A level within about 1 eV of an edge of amorphous In₂O₃ may be that of a carrier which the glass traps by itself, beside the defect.", "With the passivant: In HSE06's charge +6, +5 and +4 a neighbouring N has moved into the vacant site and left its own, which makes another defect.", "With the passivant: In HSE06 these atoms have left their sites in the clean stack, by up to 2.9 Å: in charge +6, +5 and +4, N251, N252, O122 and O209. The energies and levels of such a charge include that rearrangement.", "With the passivant: In charge +6 the atoms ended in different forms in HSE06 and r²SCAN, so part of their difference is one of structure.", "With the passivant: In HSE06's charge +5 and +4 the stack has rebonded well beyond the defect, and an atom over 5 Å away has moved by over 1 Å. Its energy and levels include that rearrangement.", "With the passivant: A level within about 1 eV of an edge of amorphous In₂O₃ may be that of a carrier which the glass traps by itself, beside the defect.", "Bare: In a separate study, in a cell of twice the area, charge +1 didn't stay at the defect or gave no result, so it may be bound only by the small cell."], "conventions": "Edges, levels and orbitals count from each functional's own valence edge of amorphous In₂O₃, where that layer comes nearest to the bare defect. A built-in field makes that edge vary with depth, which moves any energy that changes the charge. A binding energy is what it takes to remove the passivant, and a reaction energy is negative where passivation gives energy off. An energy at an edge or at mid-gap has the Fermi level there in amorphous In₂O₃, and each defect in its lowest held charge. Atoms keep their numbers in the clean stack, added ones follow those, and z runs across the layers. Each near atom is at its periodic image nearest the defect, so a bond may cross the cell's edge. An IAO charge is an atom's charge in our DFT code's intrinsic atomic orbitals.", "band_edges_eV": {"HSE06": {"amorphous In₂O₃": {"valence": 0.0, "conduction": 2.04}, "amorphous HfO₂": {"valence": -0.2, "conduction": 5.36}}, "HISS": {"amorphous In₂O₃": {"valence": 0.0, "conduction": 2.96}, "amorphous HfO₂": {"valence": -0.22, "conduction": 6.14}}, "TASK": {"amorphous In₂O₃": {"valence": 0.0, "conduction": 2.02}, "amorphous HfO₂": {"valence": -0.19, "conduction": 5.13}}, "r²SCAN": {"amorphous In₂O₃": {"valence": 0.0, "conduction": 1.12}, "amorphous HfO₂": {"valence": -0.18, "conduction": 4.26}}}, "reaction_energy_at_mid-gap_eV": {"exchanging atoms with N₂ molecules and O₂ molecules": {"HISS": 0.39, "r²SCAN": 2.11}}, "effect on the gap of amorphous In₂O₃": {"bare, it has the charge +2 across the gap, as a fixed charge or an ionised donor; with the passivant, it has the charge +6 across the gap, as a fixed charge or an ionised donor": ["HSE06", "r²SCAN"], "bare, it has the charge +2 across the gap, as a fixed charge or an ionised donor; with the passivant, it has a deep level in the gap": ["HISS"], "bare, it has a deep level in the gap; with the passivant, it has a deep level in the gap": ["TASK"]}, "lowest_held_charges_as_the_Fermi_level_rises_through_that_gap": {"bare": {"HSE06": ["+2"], "HISS": ["+2"], "TASK": ["+2", "0"], "r²SCAN": ["+2"]}, "passivated": {"HSE06": ["+6"], "HISS": ["+6", "+4"], "TASK": ["+6", "+5", "+4"], "r²SCAN": ["+6"]}}, "charge_transition_levels_eV": {"bare": {"+2/+1, which are never the lowest together in HSE06": {"HSE06": 2.44, "HISS": 3.24, "TASK": 2.09, "r²SCAN": 1.58}, "+2/0": {"HSE06": 2.43, "HISS": 3.15, "TASK": 1.9, "r²SCAN": 1.61}, "+1/0, which are never the lowest together in HSE06": {"HSE06": 2.42, "HISS": 3.06, "TASK": 1.72, "r²SCAN": 1.65}}}, "agreement_of_the_functionals": {"all_give_the_reaction_with_the_elements_one_sign": true}, "bare_at_mid-gap_in_HSE06": [{"charge": "+2", "net_spin_moment_mu_B": 0, "atoms": [{"atom": "In30", "bonds_angstrom": {"O217": 2.001, "O173": 2.034, "O70": 2.105, "O128": 2.129}, "bond_angles_degrees": [86.2, 101.0, 108.9, 113.3, 116.0, 126.9], "iao_charge": 1.22, "iao_charge_in_the_clean_stack": 1.22}, {"atom": "In52", "bonds_angstrom": {"O71": 2.056, "O66": 2.09, "O99": 2.094, "O83": 2.122, "O233": 2.241}, "iao_charge": 1.22, "iao_charge_in_the_clean_stack": 1.21}, {"atom": "In4", "bonds_angstrom": {"O66": 2.092, "O85": 2.108, "O79": 2.119, "O69": 2.211, "O70": 2.236}, "iao_charge": 1.22, "iao_charge_in_the_clean_stack": 1.22}, {"atom": "In34", "bonds_angstrom": {"O226": 2.035, "O88": 2.059, "O194": 2.267, "O85": 2.279, "O217": 2.281}, "iao_charge": 1.23, "iao_charge_in_the_clean_stack": 1.23}, {"atom": "In13", "bonds_angstrom": {"O60": 2.052, "O185": 2.055, "O56": 2.116, "O84": 2.118, "O174": 2.22}, "iao_charge": 1.19, "iao_charge_in_the_clean_stack": 1.19}, {"atom": "O90", "bonds_angstrom": {"In1": 2.104, "In38": 2.111, "Hf146": 2.277}, "bond_angles_degrees": [99.7, 103.2, 109.8], "iao_charge": -0.83, "iao_charge_in_the_clean_stack": -0.81}, {"atom": "In20", "bonds_angstrom": {"O97": 2.019, "O104": 2.029, "O233": 2.035, "O70": 2.193}, "bond_angles_degrees": [97.4, 106.9, 106.9, 107.6, 107.9, 128.6], "iao_charge": 1.25, "iao_charge_in_the_clean_stack": 1.24}, {"atom": "O117", "bonds_angstrom": {"In39": 2.092, "In23": 2.12, "In45": 2.131}, "bond_angles_degrees": [95.5, 111.1, 127.5], "iao_charge": -0.82, "iao_charge_in_the_clean_stack": -0.82}], "distances_across_the_defect_angstrom": {"In52–In4": 3.64, "In30–In34": 3.67, "In30–In4": 3.68, "In4–In34": 3.98, "In30–In52": 4.21, "In52–In34": 5.37}, "new_bonds_angstrom": {"In13–O174": 2.22, "In51–O61": 2.27}, "broken_bonds_angstrom": {"In13–O90": 2.87, "In20–O117": 2.75, "In24–O61": 3.07, "In39–O109": 2.82, "In51–O83": 2.82}, "largest_move_of_a_host_atom_angstrom": {"within 5 Å": 0.54, "beyond": 0.55}, "included_correction_for_periodic_images_eV": 0.25}], "passivated_in_HSE06": [{"charge": "+6", "net_spin_moment_mu_B": 0, "atoms": [{"atom": "N251", "bonds_angstrom": {"N252": 1.087}, "iao_charge": 0.14}, {"atom": "N252", "bonds_angstrom": {"N251": 1.087, "In52": 2.354}, "bond_angles_degrees": [172.5], "iao_charge": 0.11}, {"atom": "In30", "bonds_angstrom": {"O217": 1.99, "O173": 2.049, "O70": 2.11, "O128": 2.111}, "bond_angles_degrees": [87.2, 100.6, 103.4, 112.9, 113.7, 133.7], "iao_charge": 1.23, "iao_charge_in_the_clean_stack": 1.22}, {"atom": "In52", "bonds_angstrom": {"O71": 2.082, "O114": 2.095, "O99": 2.108, "O83": 2.113, "O233": 2.312, "N252": 2.354}, "iao_charge": 1.2, "iao_charge_in_the_clean_stack": 1.21}, {"atom": "In4", "bonds_angstrom": {"O69": 2.046, "O122": 2.123, "O79": 2.128, "O70": 2.225, "O115": 2.232}, "iao_charge": 1.22, "iao_charge_in_the_clean_stack": 1.22}, {"atom": "In34", "bonds_angstrom": {"O226": 1.998, "O88": 2.082, "O120": 2.192, "O217": 2.278, "O64": 2.32}, "iao_charge": 1.22, "iao_charge_in_the_clean_stack": 1.23}, {"atom": "In1", "bonds_angstrom": {"O90": 2.09, "O57": 2.091, "O91": 2.153, "O70": 2.204, "O115": 2.294}, "iao_charge": 1.24, "iao_charge_in_the_clean_stack": 1.2}, {"atom": "O225", "bonds_angstrom": {"In46": 2.081, "In17": 2.082, "In21": 2.119}, "bond_angles_degrees": [108.3, 115.4, 125.1], "iao_charge": -0.81, "iao_charge_in_the_clean_stack": -0.82}], "distances_across_the_defect_angstrom": {"In30–In34": 3.67, "In30–In4": 3.9, "In4–In34": 4.53, "In30–In52": 4.78, "In52–In4": 4.89, "In52–In34": 5.88}, "new_bonds_angstrom": {"In4–O115": 2.23, "In4–O122": 2.12, "In6–O100": 2.4, "In7–O202": 2.32, "In9–O114": 2.47, "In11–O83": 2.22, "In13–O174": 2.17, "In20–O122": 2.23, "In22–O75": 2.09, "In22–O209": 2.42, "In22–O240": 2.3, "In28–O92": 2.23, "In28–O125": 2.18, "In33–O242": 2.45, "In34–O64": 2.32, "In34–O120": 2.19, "In41–O74": 2.24, "In48–O122": 2.26, "In49–O88": 2.28, "In52–O114": 2.09, "In52–N252": 2.35, "Hf152–O175": 2.4, "N251–N252": 1.09}, "broken_bonds_angstrom": {"In1–O225": 2.92, "In2–O122": 4.14, "In9–O53": 2.91, "In12–O87": 2.67, "In13–O90": 2.88, "In14–O77": 3.42, "In17–O120": 3.41, "In18–O115": 3.28, "In19–O209": 3.99, "In22–O114": 3.43, "In22–O122": 4.02, "In24–O174": 2.7, "In28–O122": 4.27, "In32–O58": 2.62, "In32–O83": 2.84, "In34–O194": 2.79, "In36–O114": 3.21, "In39–O125": 3.38, "In41–O69": 3.73, "In43–O75": 3.6, "In46–O226": 3.62, "In47–O88": 3.28}, "largest_move_of_a_host_atom_angstrom": {"within 5 Å": 2.67, "beyond": 0.96}, "localised_orbitals": [{"eV": 3.48, "spin": "both", "filling": 0.0, "share_on_the_near_atoms": 0.43, "largest_shares": {"N252": 0.11, "N251": 0.11, "In30": 0.04, "O217": 0.03}}, {"eV": 3.62, "spin": "both", "filling": 0.0, "share_on_the_near_atoms": 0.69, "largest_shares": {"N252": 0.26, "N251": 0.26}}, {"eV": 3.74, "spin": "both", "filling": 0.0, "share_on_the_near_atoms": 0.8, "largest_shares": {"N251": 0.33, "N252": 0.33}}], "included_correction_for_periodic_images_eV": 1.56, "near_atoms_angstrom": {"N251": [-0.49, 0.19, 0.0], "N252": [0.31, 0.62, -0.61], "O226": [0.47, -1.97, 0.79], "In34": [-1.4, -1.86, 1.47], "In30": [0.9, 0.81, 2.5], "O194": [-2.32, -1.67, -1.16], "O69": [-2.6, 1.33, -1.01], "O70": [-0.24, 2.48, 1.9], "O217": [-0.47, -0.52, 3.06], "In52": [1.93, 1.36, -2.14], "O128": [2.76, 0.65, 1.51], "In41": [-0.92, -1.54, -2.71], "In4": [-1.99, 2.53, 0.53], "O99": [1.23, -0.38, -3.09], "O58": [0.6, -2.84, -2.2], "O233": [2.14, 2.94, -0.46], "In39": [1.24, -3.47, -0.28], "O122": [-0.63, 3.72, -0.58], "O88": [-3.34, -1.11, 1.54], "O83": [3.65, 0.48, -1.28], "O114": [0.64, 2.21, -3.55], "O115": [-3.19, 2.1, 2.36], "O64": [-2.46, -3.87, 1.0], "O120": [-1.41, -2.96, 3.37], "O173": [1.93, 1.6, 4.08], "In1": [-1.49, 2.96, 3.65], "O71": [3.24, 2.71, -3.04], "O79": [-3.33, 4.11, 0.03], "In46": [-1.02, -4.78, 2.51], "O57": [-2.13, 4.5, 2.39], "O90": [-0.71, 1.96, 5.3], "O225": [-0.19, 5.49, 4.27], "O91": [-2.55, 3.87, 5.29], "In21": [1.88, -5.13, 4.52], "In17": [-1.62, -5.36, 5.78]}}, {"charge": "+5", "net_spin_moment_mu_B": 1, "atoms": [{"atom": "N251", "bonds_angstrom": {"N252": 1.152, "In30": 2.368}, "bond_angles_degrees": [131.0], "iao_charge": -0.08}, {"atom": "N252", "bonds_angstrom": {"N251": 1.152, "In52": 2.322, "In41": 2.416}, "bond_angles_degrees": [94.5, 124.1, 141.2], "iao_charge": -0.1}, {"atom": "In30", "bonds_angstrom": {"O217": 2.056, "O173": 2.081, "O70": 2.125, "O128": 2.161, "N251": 2.368}, "iao_charge": 1.23, "iao_charge_in_the_clean_stack": 1.22}, {"atom": "In52", "bonds_angstrom": {"O71": 2.089, "O99": 2.143, "O114": 2.148, "O83": 2.167, "O233": 2.269, "N252": 2.322}, "iao_charge": 1.19, "iao_charge_in_the_clean_stack": 1.21}, {"atom": "In4", "bonds_angstrom": {"O69": 2.051, "O122": 2.128, "O79": 2.14, "O70": 2.226, "O115": 2.244}, "iao_charge": 1.23, "iao_charge_in_the_clean_stack": 1.22}, {"atom": "In34", "bonds_angstrom": {"O226": 2.003, "O88": 2.053, "O64": 2.172, "O194": 2.305, "O120": 2.37}, "iao_charge": 1.2, "iao_charge_in_the_clean_stack": 1.23}, {"atom": "In1", "bonds_angstrom": {"O57": 2.048, "O90": 2.082, "O91": 2.14, "O70": 2.156, "O225": 2.328}, "iao_charge": 1.22, "iao_charge_in_the_clean_stack": 1.2}, {"atom": "O115", "bonds_angstrom": {"In7": 2.15, "In8": 2.198, "In4": 2.244}, "bond_angles_degrees": [87.7, 121.2, 127.6], "iao_charge": -0.82, "iao_charge_in_the_clean_stack": -0.81}], "distances_across_the_defect_angstrom": {"In30–In4": 3.74, "In30–In34": 3.94, "In52–In4": 4.46, "In4–In34": 4.48, "In30–In52": 4.55, "In52–In34": 5.51}, "new_bonds_angstrom": {"In4–O115": 2.24, "In4–O122": 2.13, "In6–O100": 2.38, "In7–O202": 2.37, "In13–O217": 2.21, "In20–O122": 2.26, "In22–O75": 2.17, "In22–O240": 2.33, "In28–O92": 2.31, "In28–O125": 2.21, "In30–N251": 2.37, "In34–O64": 2.17, "In34–O120": 2.37, "In41–N252": 2.42, "In48–O122": 2.21, "In49–O88": 2.28, "In51–O61": 2.32, "In52–O114": 2.15, "In52–N252": 2.32, "Hf138–O227": 2.63, "Hf152–O175": 2.31, "N251–N252": 1.15}, "broken_bonds_angstrom": {"In1–O115": 2.78, "In2–O122": 4.19, "In14–O77": 3.01, "In17–O120": 3.63, "In18–O115": 3.24, "In19–O209": 3.9, "In22–O114": 2.64, "In22–O122": 4.01, "In24–O61": 3.18, "In28–O122": 4.36, "In32–O58": 2.99, "In34–O217": 3.34, "In36–O114": 3.32, "In39–O125": 3.5, "In41–O69": 3.32, "In43–O75": 3.06, "In46–O226": 3.14, "In47–O88": 3.36, "In51–O83": 2.65, "O56–Hf131": 2.86}, "largest_move_of_a_host_atom_angstrom": {"within 5 Å": 2.59, "beyond": 1.58}, "hirshfeld_spins": {"N251": 0.34, "N252": 0.3, "In52": 0.06, "In41": 0.06}, "hyperfine_couplings_MHz": [{"atom": "In52", "isotope": "In-115", "isotropic": 491.9, "principal_values": [467.7, 469.7, 538.3]}, {"atom": "In30", "isotope": "In-115", "isotropic": 462.9, "principal_values": [442.3, 444.8, 501.6]}, {"atom": "In41", "isotope": "In-115", "isotropic": 336.5, "principal_values": [308.4, 309.2, 391.8]}, {"atom": "N251", "isotope": "N-14", "isotropic": 8.4, "principal_values": [-12.8, -12.6, 50.7]}], "localised_orbitals": [{"eV": 0.86, "spin": "up", "filling": 1.0, "share_on_the_near_atoms": 0.96, "largest_shares": {"N251": 0.33, "N252": 0.32}}, {"eV": 2.99, "spin": "down", "filling": 0.0, "share_on_the_near_atoms": 0.8, "largest_shares": {"N251": 0.22, "N252": 0.2, "In30": 0.06, "In52": 0.06}}, {"eV": 3.45, "spin": "up", "filling": 0.0, "share_on_the_near_atoms": 0.39, "largest_shares": {"N252": 0.09, "N251": 0.07, "In4": 0.05, "O115": 0.03}}, {"eV": 3.68, "spin": "up", "filling": 0.0, "share_on_the_near_atoms": 0.39, "largest_shares": {"N251": 0.08, "N252": 0.08, "In30": 0.04, "O226": 0.02}}], "included_correction_for_periodic_images_eV": 0.99}, {"charge": "+4", "net_spin_moment_mu_B": 0, "atoms": [{"atom": "N251", "bonds_angstrom": {"N252": 1.214, "In34": 2.247, "In30": 2.285}, "bond_angles_degrees": [114.8, 115.7, 128.1], "iao_charge": -0.24}, {"atom": "N252", "bonds_angstrom": {"N251": 1.214, "In52": 2.217, "In41": 2.249}, "bond_angles_degrees": [96.1, 123.5, 140.0], "iao_charge": -0.22}, {"atom": "In30", "bonds_angstrom": {"O217": 2.094, "O173": 2.108, "O70": 2.139, "O128": 2.214, "N251": 2.285}, "iao_charge": 1.2, "iao_charge_in_the_clean_stack": 1.22}, {"atom": "In52", "bonds_angstrom": {"O71": 2.076, "O99": 2.153, "N252": 2.217, "O83": 2.219, "O233": 2.269, "O114": 2.39}, "iao_charge": 1.15, "iao_charge_in_the_clean_stack": 1.21}, {"atom": "In4", "bonds_angstrom": {"O69": 2.046, "O122": 2.114, "O79": 2.15, "O70": 2.224, "O115": 2.253}, "iao_charge": 1.24, "iao_charge_in_the_clean_stack": 1.22}, {"atom": "In34", "bonds_angstrom": {"O226": 2.062, "O88": 2.077, "O194": 2.173, "O64": 2.174, "N251": 2.247}, "iao_charge": 1.16, "iao_charge_in_the_clean_stack": 1.23}, {"atom": "In1", "bonds_angstrom": {"O57": 2.058, "O90": 2.097, "O70": 2.169, "O91": 2.17, "O225": 2.195}, "iao_charge": 1.21, "iao_charge_in_the_clean_stack": 1.2}, {"atom": "O115", "bonds_angstrom": {"In7": 2.152, "In8": 2.204, "In4": 2.253}, "bond_angles_degrees": [87.9, 123.4, 124.8], "iao_charge": -0.82, "iao_charge_in_the_clean_stack": -0.81}], "distances_across_the_defect_angstrom": {"In30–In4": 3.7, "In30–In34": 3.84, "In52–In4": 4.28, "In4–In34": 4.29, "In30–In52": 4.34, "In52–In34": 5.17}, "new_bonds_angstrom": {"In4–O115": 2.25, "In4–O122": 2.11, "In6–O100": 2.44, "In7–O202": 2.42, "In13–O217": 2.26, "In16–O74": 2.49, "In20–O122": 2.35, "In22–O75": 2.35, "In22–O240": 2.35, "In28–O92": 2.3, "In28–O125": 2.22, "In30–N251": 2.28, "In34–O64": 2.17, "In34–N251": 2.25, "In41–N252": 2.25, "In48–O122": 2.27, "In49–O88": 2.36, "In51–O61": 2.3, "In52–O114": 2.39, "In52–N252": 2.22, "Hf138–O227": 2.61, "Hf152–O175": 2.32, "Hf168–O244": 2.58, "N251–N252": 1.21}, "broken_bonds_angstrom": {"In1–O115": 2.77, "In2–O122": 4.2, "In10–O176": 2.79, "In18–O115": 3.24, "In19–O209": 3.82, "In22–O122": 3.95, "In24–O61": 3.12, "In28–O122": 4.43, "In32–O58": 3.05, "In34–O217": 3.44, "In36–O114": 3.32, "In39–O125": 3.57, "In41–O69": 3.21, "In47–O88": 3.38, "In51–O83": 2.7}, "largest_move_of_a_host_atom_angstrom": {"within 5 Å": 2.55, "beyond": 1.49}, "localised_orbitals": [{"eV": 1.04, "spin": "both", "filling": 1.0, "share_on_the_near_atoms": 0.95, "largest_shares": {"N251": 0.29, "N252": 0.28, "In52": 0.05, "In41": 0.05}}, {"eV": 3.56, "spin": "both", "filling": 0.0, "share_on_the_near_atoms": 0.54, "largest_shares": {"N252": 0.17, "N251": 0.14, "In4": 0.05}}, {"eV": 3.71, "spin": "both", "filling": 0.0, "share_on_the_near_atoms": 0.54, "largest_shares": {"N251": 0.18, "N252": 0.18}}], "included_correction_for_periodic_images_eV": 0.66}], "higher_forms_with_the_passivant": {"charge +5": {"r²SCAN": [{"eV_higher": 0.07, "net_spin_moment_mu_B": 1, "new_bonds_angstrom": {"In4–O115": 2.25, "In4–O122": 2.12, "In7–O202": 2.38, "In13–O217": 2.3, "In16–O74": 2.48, "In20–O122": 2.31, "In22–O240": 2.34, "In28–O92": 2.3, "In28–O125": 2.23, "In30–N251": 2.41, "In32–O78": 2.43, "In34–O64": 2.13, "In34–N251": 2.38, "In41–N252": 2.44, "In48–O122": 2.27, "In49–O88": 2.32, "In49–O127": 2.48, "In51–O61": 2.28, "In52–O114": 2.27, "In52–N252": 2.32, "Hf138–O227": 2.53, "Hf152–O175": 2.29, "N251–N252": 1.16}, "broken_bonds_angstrom": {"In1–O115": 2.68, "In2–O122": 4.23, "In10–O176": 2.78, "In18–O115": 3.21, "In19–O209": 3.85, "In22–O122": 3.98, "In24–O61": 3.13, "In28–O122": 4.45, "In32–O58": 3.02, "In34–O217": 3.43, "In36–O114": 3.37, "In39–O125": 3.56, "In41–O69": 3.24, "In47–O88": 3.44, "In51–O83": 2.7, "In51–O127": 2.83}}]}, "charge +4": {"r²SCAN": [{"eV_higher": 1.76, "net_spin_moment_mu_B": 0, "new_bonds_angstrom": {"In4–O57": 2.48, "In4–O122": 2.17, "In11–O83": 2.18, "In13–O174": 2.29, "In16–O74": 2.36, "In22–O209": 2.43, "In22–O240": 2.23, "In28–O92": 2.26, "In30–N251": 2.26, "In32–O78": 2.34, "In34–N251": 2.34, "In35–O101": 2.39, "In41–O74": 2.15, "In43–O234": 2.44, "In48–O122": 2.36, "In51–O61": 2.29, "In52–N252": 2.24, "O69–N252": 1.36, "Hf138–O227": 2.59, "N251–N252": 1.22}, "broken_bonds_angstrom": {"In2–O122": 3.64, "In4–O69": 3.18, "In13–O90": 2.65, "In14–O77": 3.08, "In19–O209": 3.91, "In22–O69": 2.74, "In24–O61": 3.05, "In28–O122": 4.12, "In32–O58": 3.15, "In37–O240": 2.85, "In39–O109": 2.98, "In41–O99": 3.27, "In43–O74": 2.88, "In49–O69": 2.76, "In51–O83": 2.9}}, {"eV_higher": 3.16, "net_spin_moment_mu_B": 2, "new_bonds_angstrom": {"In4–O57": 2.35, "In4–O122": 2.12, "In4–N251": 2.08, "In6–O100": 2.33, "In7–N251": 2.23, "In13–O174": 2.31, "In20–O122": 2.36, "In22–O75": 2.16, "In22–O209": 2.3, "In22–O240": 2.31, "In28–O92": 2.3, "In28–O125": 2.16, "In34–N251": 2.14, "In41–O74": 2.32, "In41–N252": 2.49, "In48–O122": 2.19, "In49–N251": 2.1, "In51–O61": 2.28, "In52–O114": 2.13, "In52–N252": 2.46, "O69–N252": 1.25, "Hf152–O175": 2.34}, "broken_bonds_angstrom": {"In2–O122": 4.24, "In4–O69": 2.54, "In13–O90": 2.68, "In14–O77": 3.5, "In19–O209": 4.06, "In22–O114": 3.03, "In22–O122": 4.11, "In24–O61": 3.04, "In28–O122": 4.34, "In32–O58": 3.03, "In36–O114": 3.23, "In39–O125": 3.41, "In41–O69": 3.01, "In41–O99": 2.54, "In43–O75": 3.12, "In49–O69": 2.68, "In51–O83": 2.91}}, {"eV_higher": 4.0, "net_spin_moment_mu_B": 0, "new_bonds_angstrom": {"In4–O57": 2.21, "In4–O122": 2.17, "In4–N251": 2.08, "In4–N252": 2.46, "In7–N251": 2.2, "In11–O83": 2.19, "In13–O174": 2.28, "In16–O74": 2.41, "In22–O209": 2.34, "In22–O240": 2.2, "In28–O92": 2.28, "In32–O78": 2.41, "In34–N251": 2.17, "In35–O101": 2.41, "In41–O74": 2.18, "In48–O122": 2.33, "In49–N251": 2.09, "In51–O61": 2.26, "In52–N252": 2.2, "O69–N252": 1.22, "Hf138–O227": 2.57}, "broken_bonds_angstrom": {"In2–O122": 3.71, "In4–O69": 2.94, "In13–O90": 2.71, "In14–O77": 3.03, "In19–O125": 2.68, "In19–O209": 3.97, "In22–O69": 3.18, "In24–O61": 3.07, "In28–O122": 4.12, "In32–O58": 3.15, "In36–O114": 2.86, "In37–O240": 3.29, "In39–O109": 3.09, "In41–O99": 3.25, "In43–O74": 2.72, "In46–O57": 2.62, "In49–O69": 2.85, "In51–O83": 3.06}}, {"eV_higher": 4.84, "net_spin_moment_mu_B": 0, "new_bonds_angstrom": {"In2–O216": 2.32, "In4–O115": 2.23, "In4–N251": 2.13, "In4–N252": 2.33, "In11–O83": 2.25, "In13–O174": 2.28, "In22–O240": 2.37, "In27–N252": 2.39, "In33–O242": 2.48, "In34–N251": 2.37, "In35–O101": 2.42, "In41–O74": 2.46, "In49–O88": 2.36, "In49–O127": 2.22, "In49–N251": 2.18, "In52–N252": 2.12, "O69–N251": 1.49, "O69–N252": 1.49, "Hf138–O215": 2.45}, "broken_bonds_angstrom": {"In2–O73": 2.72, "In4–O69": 2.67, "In13–O90": 2.57, "In18–O115": 3.14, "In19–O125": 2.62, "In32–O83": 2.91, "In33–O184": 3.19, "In37–O240": 3.46, "In39–O109": 2.85, "In41–O69": 2.91, "In47–O88": 2.9, "In49–O69": 3.04, "In49–O194": 2.57, "In51–O127": 2.83}}]}}, "charges_tried_and_not_held_with_the_passivant": {"r²SCAN": {"−1": "an electron lay in the stack's own empty states, wholly or in part"}}, "run_times": ["r²SCAN relaxation in our DFT code, 48 runs (249 to 250 atoms): 114 to 3,145 s each on 16 vCPUs (AMD EPYC, Intel Xeon, Intel Xeon Platinum 8488C).", "search of the defect's forms with the learned potential PET-MAD, 4 runs (249 atoms): 168 to 271 s each on 16 vCPUs (Intel Xeon).", "r²SCAN single point with a search for lower states in our DFT code, 4 runs (249 to 250 atoms): 163 to 346 s each on 32 vCPUs (AMD EPYC).", "r²SCAN rough single points on the proposed forms in our DFT code, 7 runs (249 atoms): 66 to 321 s each on 16 vCPUs (AMD EPYC, Intel Xeon).", "relaxations with a learned potential, and not DFT, 18 runs (249 atoms): 7 to 23 s each on one shared H100.", "HSE06 relaxation in our DFT code (250 atoms): 29 s on one H200.", "HSE06 single point with a search for lower states in our DFT code (250 atoms): 55 s on one H200.", "HSE06 relaxation in our DFT code, 3 runs (249 atoms): 436 to 2,495 s each on 32 vCPUs (AMD EPYC, AMD EPYC 9755).", "HSE06 single point with a search for lower states in our DFT code, 3 runs (249 atoms): 1,941 to 2,490 s each on 32 vCPUs (AMD EPYC, Intel Xeon).", "r²SCAN single point with a search for lower states in our DFT code, 12 runs (249 atoms): 18 to 26 s each on one H100.", "r²SCAN relaxation in our DFT code, 37 runs (249 to 250 atoms): 14 to 53 s each on one H100.", "HSE06 relaxation in our DFT code, 5 runs (249 atoms): 25 to 55 s each on one H100.", "HSE06 single point with a search for lower states in our DFT code, 3 runs (249 atoms): 61 to 74 s each on one H100.", "HISS single point with a search for lower states in our DFT code, 3 runs (249 atoms): 1,483 to 3,348 s each on 32 vCPUs (AMD EPYC, AMD EPYC 9755, Intel Xeon).", "HISS single point with a search for lower states in our DFT code (250 atoms): 83 s on one H200.", "TASK single point with a search for lower states in our DFT code, 4 runs (249 to 250 atoms): 154 to 820 s each on 32 vCPUs (AMD EPYC, AMD EPYC 9755, Intel Xeon).", "HISS single point with a search for lower states in our DFT code, 3 runs (249 atoms): 76 to 110 s each on one H100.", "TASK single point with a search for lower states in our DFT code, 3 runs (249 atoms): 20 to 39 s each on one H100."]}